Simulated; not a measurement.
{"series": "Permittivity and gap: perovskite ATaO₃, as a (111) film at −2% biaxial strain", "what_changes": "A", "about": "These values are gathered from the members' own records, and the series may have further members that aren't given here. A pair of members is compared in the methods that have both. The methods disagree on it if two put it in opposite orders, each by more than any stated margin, and it's otherwise too close to tell if one is within that margin. Signs are counted likewise. A percentage is null where the mean size is within the margin. Agreement between methods doesn't show that they're right.", "quantities": [{"quantity": "1000 over the static permittivity normal to the film", "methods_and_checks": ["DFT in VASP at 0 K, in small ordered cells, from structures that the learned potential PET-MAD proposed. Each functional has its own relaxations. A ferroelectric cell's permittivity is that of one frozen domain. So a dopant or strain that makes it more polar can lower it here, and yet raise it at room temperature, by bringing the Curie point nearer. No such permittivity has a check against measurements. Of the checks against measurements that bear on such cells, r²SCAN+rVV10 passed 2 and missed 3, as the members' records say. "]}, {"quantity": "1000 over the mean static permittivity", "methods_and_checks": ["DFT in VASP at 0 K, in small ordered cells, from structures that the learned potential PET-MAD proposed. Each functional has its own relaxations. A ferroelectric cell's permittivity is that of one frozen domain. So a dopant or strain that makes it more polar can lower it here, and yet raise it at room temperature, by bringing the Curie point nearer. No such permittivity has a check against measurements. Of the checks against measurements that bear on such cells, r²SCAN+rVV10 passed 2 and missed 3, as the members' records say. "]}, {"quantity": "the permittivity between fields of ±1 MV/cm normal to the film", "methods_and_checks": ["DFT in VASP at 0 K, in small ordered cells, from structures that the learned potential PET-MAD proposed. Each functional has its own relaxations. Of the checks against measurements that bear on such cells, r²SCAN+rVV10 passed none and missed 1, as the members' records say."]}, {"quantity": "the gap, in eV", "methods_and_checks": ["DFT in VASP at 0 K, in small ordered cells, from structures that the learned potential PET-MAD proposed. Each functional has its own relaxations, but for the hybrids and any G₀W₀, which are on the r²SCAN+rVV10 structures. Of the checks against measurements that bear on such cells, HSE06 passed 1 and missed none, as the members' records say."], "agreement": {"margin": 0.02, "all methods": {"on_each_pair's_order": {"agree": 1, "disagree": 0}}, "PBEsol against r²SCAN+rVV10": {"on_each_pair's_order": {"agree": 1, "disagree": 0}, "mean_difference": -0.555, "mean_absolute_difference_as_percent_of_the_mean_size": 18.4}, "LDA against r²SCAN+rVV10": {"on_each_pair's_order": {"agree": 1, "disagree": 0}, "mean_difference": -0.525, "mean_absolute_difference_as_percent_of_the_mean_size": 17.4}, "HSE06 against r²SCAN+rVV10": {"on_each_pair's_order": {"agree": 1, "disagree": 0}, "mean_difference": 0.98, "mean_absolute_difference_as_percent_of_the_mean_size": 32.5}, "dielectric-dependent hybrid against r²SCAN+rVV10": {"on_each_pair's_order": {"agree": 1, "disagree": 0}, "mean_difference": 1.19, "mean_absolute_difference_as_percent_of_the_mean_size": 39.6}}}]}